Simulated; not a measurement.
{"material": "amorphous Ta₆₁Co₂₂Al₉Si₈", "nominal_atomic_percent": {"Al": 9.0, "Co": 22.0, "Si": 8.0, "Ta": 61.0}, "how_its_cells_were_made": "The learned potential PET-OMat-S 1.0 cooled 6 melts of about 100 atoms (starting temperature 2800 to 3300 K) at 31 to 37 K/ps, with its pressure corrected to DFT's, to 45% of their starting temperature, and then to 300 K in a few ps. VASP, in r²SCAN at one k-point, with collinear spin from a ferromagnetic start, then relaxed each glass's atoms and volume at 0 K. So fast a quench leaves more disorder than a real glass has, and the composition may really crystallise or unmix.", "cell": "Number 2 of 6. One cell's values scatter about the glass's.", "atoms_in_the_cell": {"Al": 9, "Co": 22, "Si": 8, "Ta": 61}, "structure": {"method": "A learned potential's quench, relaxed in r²SCAN by VASP.", "cubic_cell_side_angstrom": 11.66, "positions_angstrom": {"Al": [[8.4, 11.06, 0.22], [4.08, 9.49, 1.6], [11.02, 11.13, 8.48], [10.26, 0.81, 10.74], [7.86, 2.02, 3.55], [2.98, 1.03, 10.58], [7.35, 4.54, 9.97], [2.58, 3.66, 10.85], [3.85, 6.26, 7.23]], "Co": [[0.71, 1.48, 0.14], [10.31, 5.35, 5.08], [3.45, 0.07, 2.87], [4.12, 3.87, 6.81], [0.99, 11.11, 10.52], [9.77, 10.5, 5.99], [3.55, 2.53, 8.86], [11.61, 7.23, 10.79], [9.6, 1.2, 7.33], [7.09, 0.88, 1.57], [9.91, 1.55, 4.76], [1.98, 2.5, 6.7], [6.59, 6.91, 11.02], [7.72, 1.6, 10.75], [7.42, 3.13, 1.21], [2.65, 4.37, 2.91], [8.18, 8.84, 10.15], [1.17, 1.01, 2.58], [6.59, 10.0, 2.11], [9.6, 7.9, 5.82], [6.02, 9.7, 8.76], [11.43, 7.89, 1.62]], "Si": [[2.22, 11.26, 0.92], [7.77, 9.49, 7.11], [10.56, 5.83, 0.94], [0.12, 6.49, 8.54], [4.03, 1.52, 6.91], [5.7, 0.13, 9.84], [4.9, 7.83, 9.3], [11.65, 6.95, 6.06]], "Ta": [[6.48, 4.78, 7.18], [4.21, 7.27, 0.11], [9.25, 2.88, 8.83], [11.65, 4.56, 10.2], [4.62, 5.46, 4.61], [1.74, 5.89, 0.65], [1.58, 8.77, 0.27], [1.71, 9.71, 3.15], [5.97, 2.56, 5.44], [4.75, 5.11, 9.64], [2.48, 6.87, 9.65], [6.25, 2.27, 8.3], [0.17, 1.01, 6.43], [5.48, 11.01, 6.74], [0.4, 3.61, 1.4], [10.45, 9.54, 10.67], [8.24, 11.3, 8.96], [6.19, 9.36, 11.42], [2.93, 2.25, 1.46], [8.66, 3.38, 5.88], [11.19, 10.71, 1.35], [6.98, 4.66, 3.55], [2.67, 11.43, 5.32], [7.84, 0.42, 5.84], [4.97, 0.21, 0.75], [7.8, 5.63, 0.96], [0.37, 5.97, 3.21], [9.51, 3.5, 11.56], [9.67, 4.03, 2.83], [3.6, 9.93, 10.32], [7.5, 9.23, 4.51], [5.32, 2.66, 2.61], [6.09, 7.45, 2.54], [5.75, 0.15, 3.82], [1.94, 4.99, 5.43], [1.04, 9.04, 9.01], [9.42, 5.66, 7.67], [0.6, 2.06, 9.22], [10.63, 8.85, 3.79], [5.61, 8.09, 6.38], [11.46, 11.44, 4.05], [9.36, 6.51, 10.31], [3.39, 9.2, 7.49], [4.78, 4.95, 1.35], [4.46, 9.37, 4.3], [2.4, 7.8, 5.33], [8.7, 11.06, 3.06], [7.63, 6.56, 5.48], [11.34, 3.89, 7.01], [7.24, 7.12, 8.52], [10.04, 8.51, 8.11], [0.57, 9.72, 6.27], [2.2, 11.62, 8.15], [10.12, 1.52, 1.93], [5.29, 2.63, 11.08], [0.4, 2.87, 4.12], [2.11, 4.44, 8.3], [8.71, 8.47, 1.16], [3.23, 2.48, 4.48], [9.11, 6.74, 3.21], [3.06, 7.14, 2.75]]}}, "density": {"method": "The volume that VASP's r²SCAN gave after the learned potential's quench.", "known_error": "Against 31 measured amorphous metals it was 3% high on average, and its root-mean-square error in a change was 9%.", "g_per_cm3": 13.4}}